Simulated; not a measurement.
{"formula": "Li2PbGeS4", "space_group": "I-42m", "property": "relaxed structure and ground state", "method": {"name": "LAK", "program": "VASP 6.6.1", "in_general": "The crystal is relaxed with density functional theory in VASP, a plane-wave PAW code, using LAK, a meta-GGA functional, with spin. DFT starts from a learned potential's guess (PET-MAD or PET-OMat) where that lies near the starting structure, and from the starting structure too where the guess goes far. A few collinear magnetic orders are tried wherever a moment survives, and the relaxation keeps the starting symmetry unless such an order lowers it. All this is at 0 K, for perfectly ordered crystals, without zero-point energy, spin–orbit coupling, a Hubbard U or long-range dispersion forces. VASP gives the energies, forces and stresses, and our own optimiser moves the atoms and the cell, with the stress corrected for the finite cutoff.", "caveats": ["Spin–orbit coupling, which is left out, may narrow this gap. In our tests on 186 insulators with lead, pooled over methods from PBE and r²SCAN to hybrids and G₀W₀, it took 0.3 eV off the gap in the median, and up to 1.4."]}, "structure": {"cell": {"a": 6.528, "c": 8.245}, "sites": [["Li", "4d", 0, 0.5, 0.25], ["Pb", "2a", 0, 0, 0], ["Ge", "2b", 0, 0, 0.5], ["S", "8i", 0.197, 0.197, 0.3435]], "relaxed_in": "LAK", "starting_structure": "a measured one from the Crystallography Open Database", "before_relaxation": {"space_group": "I-42m", "cell": {"a": 6.522, "c": 7.76}, "sites": [["Li", "4d", 0, 0.5, 0.25], ["Pb", "2a", 0, 0, 0], ["Ge", "2b", 0, 0, 0.5], ["S", "8i", 0.197, 0.197, 0.3376]]}}, "values": {"volume_Å3_per_atom": 21.96, "density_g_per_cm3": 3.99, "formation_energy_eV_per_atom": -0.99, "band_gap_eV": 2.84, "least_direct_gap_eV": 2.9, "magnetic_order": "none"}, "measured": ["Measured at an unlisted temperature: a = 6.522 Å and c = 7.760 Å (Aitken et al., Chemistry of Materials, 2001; COD 4002652). The relaxed volume is 6.5% larger. In the measured cell, the relaxed fractional coordinates put every atom within 0.05 Å of its measured place."], "notes_on_the_results": {"notes": ["Relaxed Li₂PbGeS₄: space group I-42m, 8 atoms in the primitive cell, 21.96 Å³ per atom, 3.99 g/cm³", "Neighbours: Li has 4 S at 2.48 Å [LiS₄, with angles of 96 and 144°]. Pb has 8 S (4 at 3.08 and 4 at 3.37 Å) [PbS₈ triangular dodecahedron]. Ge has 4 S at 2.23 Å [GeS₄ tetrahedron]. S has 1 Ge at 2.23 Å, 2 Li at 2.48 Å and 2 Pb at 3.08 and 3.37 Å. The shortest Li–Pb distance is 3.86 Å and Li–Ge 3.86 Å.", "Formation energy: −0.990 eV per atom, from bcc Li (space group Im-3m), fcc Pb (space group Fm-3m), Ge (space group Fd-3m) and orthorhombic S₈ (space group Fddd).", "Magnetism: no moments survive from a start with parallel spins.", "Band gap (LAK): 2.84 eV, indirect, from the zone-boundary point k = (0.5, 0, 0.5) to a point near k = (0.71, 0, 0.1). The least direct gap is 2.90 eV, at a point near k = (0.68, 0, 0.15). Spin–orbit coupling, which is left out, may narrow this gap. In our tests on 186 insulators with lead, pooled over methods from PBE and r²SCAN to hybrids and G₀W₀, it took 0.3 eV off the gap in the median, and up to 1.4. Here k is in the reciprocal axes of the conventional cell."]}, "run_times": {"this_calculation": ["The learned potential PET-MAD, first guess at the structure, which DFT may not use (8 atoms): 10 s on 4 vCPUs (Intel Xeon).", "VASP, LAK single point (8 atoms, 3×3×3 k-mesh, spin-polarised, light settings): 2.4 min on 4 vCPUs (AMD EPYC).", "The learned potential PET-OMat, finite-difference Hessian to precondition DFT's relaxation, 2 runs (8 atoms): 9 to 11 s each on 4 vCPUs (AMD EPYC).", "VASP, LAK relaxation (8 atoms, 3×3×3 k-mesh, 5 steps): 8.6 min on 4 vCPUs (AMD EPYC).", "VASP, LAK relaxation (8 atoms, 5×5×5 k-mesh, 3 steps): 3.3 min on 16 vCPUs (AMD EPYC).", "VASP, LAK single point with band energies (8 atoms, 75 k-points, bands at 110 k-points): 13 min on 4 vCPUs (AMD EPYC).", "Together these used 2.5 vCPU-hours."]}}